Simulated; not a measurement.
{"material": "amorphous Si₇₁Ba₂₉ oxide", "nominal_atomic_percent": {"Ba": 10.7, "O": 63.1, "Si": 26.2}, "how_its_cells_were_made": "The learned potential PET-MAD-S 1.6 cooled 6 melts of about 99 atoms (starting temperature 3900 to 4400 K) at 86 to 97 K/ps, with its pressure corrected to DFT's, to 45% of their starting temperature, and then to 300 K in a few ps. VASP, in r²SCAN+rVV10 without spin, then relaxed each glass's atoms and volume at 0 K. Springs kept the hot anions from pairing. So fast a quench leaves more disorder than a real glass has, and the composition may really crystallise or unmix.", "cell": "Number 2 of 6. One cell's values scatter about the glass's.", "atoms_in_the_cell": {"Ba": 10, "O": 62, "Si": 26}, "structure": {"method": "A learned potential's quench, last relaxed in r²SCAN+rVV10 by our DFT code.", "cubic_cell_side_angstrom": 11.449, "positions_angstrom": {"Ba": [[7.47, 1.87, 0.08], [2.92, 1.48, 5.85], [3.31, 6.82, 3.87], [0.32, 2.4, 9.27], [1.22, 6.97, 10.13], [3.12, 3.97, 1.34], [6.17, 3.81, 4.82], [10.43, 2.3, 5.54], [9.22, 7.18, 4.66], [8.03, 0.07, 7.73]], "O": [[5.07, 9.06, 3.61], [6.57, 8.51, 11.02], [4.33, 1.33, 0.99], [10.66, 0.05, 8.55], [5.54, 8.78, 8.66], [5.61, 9.55, 6.15], [3.74, 11.14, 10.33], [5.39, 1.55, 6.57], [0.56, 0.21, 5.46], [0.24, 6.55, 0.74], [9.27, 3.13, 2.02], [2.28, 0.95, 8.39], [4.24, 3.1, 8.38], [6.45, 10.13, 1.61], [9.83, 6.5, 9.38], [1.52, 10.09, 9.41], [3.73, 5.73, 8.57], [5.08, 0.19, 3.28], [9.14, 2.49, 8.05], [6.65, 6.48, 9.33], [10.23, 5.46, 2.74], [2.54, 4.12, 10.25], [10.9, 10.81, 0.81], [6.69, 3.56, 7.52], [9.98, 9.88, 5.24], [10.88, 5.52, 6.14], [0.14, 3.97, 1.01], [1.88, 0.5, 0.52], [7.77, 4.09, 9.8], [0.4, 9.57, 7.12], [9.83, 7.5, 7.25], [1.18, 3.43, 6.56], [1.16, 10.78, 2.75], [3.87, 10.26, 1.4], [3.87, 7.72, 6.89], [0.93, 9.05, 4.66], [8.79, 5.03, 7.52], [5.17, 4.5, 10.39], [0.15, 5.17, 8.33], [10.82, 8.84, 2.57], [10.71, 8.97, 9.37], [8.88, 4.0, 4.54], [6.36, 1.5, 9.13], [8.78, 9.23, 0.85], [10.1, 2.06, 11.26], [1.48, 5.29, 2.81], [6.59, 7.28, 4.98], [1.99, 6.06, 6.62], [7.06, 5.56, 0.34], [5.06, 5.69, 2.19], [8.49, 0.6, 5.23], [7.57, 9.64, 4.41], [0.04, 1.63, 2.07], [9.23, 10.91, 2.87], [8.12, 8.68, 8.94], [2.05, 8.28, 2.36], [7.62, 5.2, 2.78], [7.04, 7.57, 1.98], [4.37, 5.25, 5.92], [3.92, 2.54, 3.41], [3.64, 10.24, 7.79], [6.34, 2.38, 2.3]], "Si": [[0.15, 10.14, 5.62], [6.71, 8.07, 9.49], [0.82, 4.95, 6.79], [9.92, 9.93, 1.77], [0.96, 9.16, 3.02], [9.02, 4.39, 3.02], [5.08, 10.24, 2.49], [3.6, 6.1, 6.99], [5.63, 2.31, 7.95], [4.96, 1.66, 2.56], [6.22, 8.8, 4.81], [7.22, 8.84, 1.01], [6.65, 5.17, 10.3], [3.46, 0.06, 0.43], [4.64, 9.06, 7.35], [10.61, 2.69, 1.16], [6.57, 6.0, 1.83], [0.21, 5.44, 1.85], [0.64, 0.22, 1.53], [8.15, 3.71, 8.22], [0.08, 10.19, 8.59], [2.81, 11.04, 8.97], [9.58, 7.98, 8.8], [8.79, 10.73, 4.44], [10.15, 5.88, 7.73], [3.86, 4.3, 9.39]]}}, "density": {"method": "The volume that VASP's r²SCAN+rVV10 gave after the learned potential's quench.", "known_error": "It was 4% from the measured density (root mean square) in 45 oxide glasses and dense films.", "g_per_cm3": 3.42}, "thermal_conductivity": {"method": "Calculated by the harmonic theory of Allen and Feldman, in r²SCAN+rVV10 without spin, by our plane-wave PAW DFT code. That relaxed the cell's atoms again at its volume, to 0.003 eV/Å, and found its force constants by perturbation theory, at 500 eV and Γ. They were interpolated to 4×4×4 wavevectors, with the long-ranged forces of the Born charges. A mode's diffusivity sums its couplings to the others by the heat flux, and we gave that sum's delta function a Gaussian's standard deviation of 1.4 meV, which is four spacings of the lower half of the modes. The modes have Bose–Einstein statistics, and the structure is frozen at every temperature. Anharmonicity, the long free paths of sound waves, any electrons' heat and a film's interfaces are left out.", "known_error": "It usually reads low, and it failed its check on films. For about 55 bulk oxide glasses at room temperature, it gave a median 0.8 of the measured value, and 0.65 to 1.1 for eight in ten. About a quarter of those were measured as diffusivities, which we multiplied by our own heat capacities. For 19 oxide and nitride films the median was 0.8 too, but that range was 0.5 to 1.6, and it predicted the changes between one laboratory's films no better than assuming none. In–Zn and In–Ga–Zn oxides read 0.45 to 0.75, and no oxide of Hf or Zr could be checked. Other temperatures are nearly unchecked, and the cold values can be much lower still, as Si₃N₄'s was at 100 K.", "cautions": ["Some of these results are doubtful; see the notes after them."], "at_300_k_w_per_m_k": 0.565, "along_x_y_and_z_at_300_k_w_per_m_k": [0.703, 0.491, 0.502], "by_temperature_w_per_m_k": {"100 K": 0.316, "150 K": 0.411, "200 K": 0.478, "250 K": 0.527, "300 K": 0.565, "400 K": 0.619, "500 K": 0.654, "600 K": 0.677}, "notes_on_the_results": {"cautions": ["In this cell, some interpolated modes away from Γ are imaginary, and are left out."]}}, "dielectric_response": {"method": "Perturbation theory in r²SCAN+rVV10 by our DFT code, on a shifted 2×2×2 mesh, with the ions' part from the harmonic modes at Γ. One soft mode can dominate that part in a cell.", "known_error": "These weren't themselves checked against measurements. In 356 oxide cells both constants were a median 2% above those of a method in VASP, whose static constant erred by about 25% against measured oxides. That one was 1.6 to 1.8 times too high for five of nine films with much La or Zr, and only 0.4 to 0.6 of the four highest measured constants, those of Nb₂O₅, SrTa₂O₆, LaLuO₃ and a bismuth borate.", "electronic_dielectric_constant": 2.54, "static_dielectric_constant": 8.23, "mean_born_charges_e": {"Ba": 2.6, "O": -1.73, "Si": 3.12}}, "run_times": ["r²SCAN+rVV10 relaxation, perturbation theory with a field and Allen–Feldman sums in our DFT code (98 atoms): 408 s on 16 vCPUs (AMD EPYC)."]}